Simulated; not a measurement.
{"formula": "FrCl4", "space_group": "P2_1/c", "property": "electric field gradients and quadrupole couplings", "method": {"name": "r²SCAN+rVV10", "program": "dft", "known_error": "In our tests on 74 crystals, 83 quadrupole couplings of various elements lay typically 10% from the measured ones, and within 25% four times in five, though small ones can be far off."}, "notes": ["The gradients are for atoms at rest. Vzz is the tensor's principal value of largest size. A coupling is the size of eQVzz/h, for the isotope's tabulated quadrupole moment Q (Stone, IAEA, INDC(NDS)-0833, 2021). A site's number counts its element's sites in the structure's order.", "We haven't compared a gradient at Fr with measurement, so the known error doesn't cover it.", "The values leave out spin–orbit coupling.", "The remaining notes are on the crystal's structure and ground state.", "Nearly all the compounds of Fr from which the hull is built are copies of like elements' compounds, so a missing competing phase is likelier than usual.", "DFT overbinds the Cl₃⁻ ion. In our test of the free ion, Cl⁻ and Cl₂ bind by 1.07 eV in CCSD(T), but by 1.50 in r²SCAN and 1.29 in HSE06. So a crystal that holds it can seem more stable than it is, by about that difference for each ion. In our tests on three salts of Br₃⁻ and I₃⁻, which are measured from the solid halogens, r²SCAN and HSE06 differed by under 0.1 eV, against 0.6 to 0.7 for those of F₃⁻.", "The gap of a halide in r²SCAN+rVV10 is typically 25 to 35% too narrow, by our tests."], "values": {"sites": {"Fr": {"Vzz_1e21_V_per_m2": 6.99, "asymmetry": 0.64}, "Cl1": {"Vzz_1e21_V_per_m2": 49.5, "asymmetry": 0.03, "Vzz_axis": "towards a neighbouring Cl", "isotope": "35Cl", "quadrupole_coupling_size_MHz": 97.8, "highest_NQR_line_MHz": 48.9}, "Cl2": {"Vzz_1e21_V_per_m2": 18.9, "asymmetry": 0.49, "Vzz_axis": "towards a neighbouring Cl", "isotope": "35Cl", "quadrupole_coupling_size_MHz": 37.3, "highest_NQR_line_MHz": 19.4}, "Cl3": {"Vzz_1e21_V_per_m2": 57.4, "asymmetry": 0.01, "Vzz_axis": "towards a neighbouring Cl", "isotope": "35Cl", "quadrupole_coupling_size_MHz": 113, "highest_NQR_line_MHz": 56.7}, "Cl4": {"Vzz_1e21_V_per_m2": 32.6, "asymmetry": 0.03, "Vzz_axis": "towards a neighbouring Cl", "isotope": "35Cl", "quadrupole_coupling_size_MHz": 64.4, "highest_NQR_line_MHz": 32.2}}}, "structure": {"cell": {"a": 8.906, "b": 7.565, "c": 10.595, "beta": 115.25}, "sites": [["Fr", "4e", 0.2226, 0.1495, 0.3087], ["Cl", "4e", 0.0514, 0.6254, 1.0005], ["Cl", "4e", 0.1792, 0.5454, 0.4713], ["Cl", "4e", 0.3634, 0.6953, 0.3976], ["Cl", "4e", 0.4718, 0.1494, 0.6717]], "relaxed_in": "r²SCAN+rVV10", "starting_structure": "a guess, made by putting other elements into another crystal's structure, with its cell estimated from like compounds, by learned potentials and a fit to DFT's volumes"}, "ground_state": {"method": "r²SCAN+rVV10", "program": "dft", "energy_above_hull_meV_per_atom": 14, "magnetic_order": "none"}, "notes_on_the_results": {"notes": ["By Löwdin's projections, Cl1's p orbital along the axis of Vzz holds 1.14 electrons, and the two across it 1.98 each on average; Cl3's p orbital along the axis of Vzz holds 1.07 electrons, and the two across it 1.98 each on average; Cl4's p orbital along the axis of Vzz holds 1.38 electrons, and the two across it 1.97 each on average. These counts move charge from anions to cations, so they compare only between sites with like neighbours, and to about 0.03 electron. In our tests such counts followed large changes of a gradient, but not always those of about 10%."]}, "run_times": {"this_property": ["r²SCAN+rVV10 single point with electric field gradients (20 atoms, 72 k-points): 26 s on 16 vCPUs (Intel Xeon).", "r²SCAN+rVV10 single point (20 atoms, 72 k-points): 30 s on 16 vCPUs (Intel Xeon).", "Together these used 15 vCPU-minutes."]}}